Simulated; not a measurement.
{"formula": "FrVS2", "space_group": "C2/c", "property": "refractive index and optical absorption", "method": {"name": "r²SCAN+rVV10 by independent particles, moved to HSE06's gap, without excitons, local fields, phonons or spin–orbit coupling", "program": "dft", "known_error": "In our tests on 54 crystals with direct gaps over 1.2 eV, it missed the refractive index measured below the gap by 3% on average, while Abbe numbers were about a quarter too high, and absorption near the edge was often only half the measured."}, "notes": ["The onsets share the error of HSE06's gap. We have no test on such crystals, and in our tests on other compounds of early transition metals HSE06 was usually wider than the measured gap, mostly an edge of absorption, by 0.4 to 1.0 eV.", "The remaining notes are on the crystal's structure and ground state.", "Nearly all the compounds of Fr from which the hull is built are copies of like elements' compounds, so a missing competing phase is likelier than usual."], "caution": "Some of these results are doubtful; see the notes after them.", "values": {"refractive_index_at_long_wavelengths": 2.25, "electronic_permittivity": 5.06, "refractive_index_at_589_nm": 2.43, "refractive_index_at_589_nm_by_polarisation": {"along b": 2.17, "perpendicular to the bc plane": 2.19, "along c": 2.87}, "birefringence_at_long_wavelengths": 0.558, "birefringence_at_589_nm": 0.705, "abbe_number": null, "onset_of_direct_absorption_at_1_per_μm_eV": 1.79, "onset_above_band_gap_eV": 0.19, "onset_of_direct_absorption_at_10_per_μm_eV": 3.47, "direct_absorption_at_589_nm_per_μm": 0.72, "efficiency_of_an_ideal_solar_cell_0.5_μm_thick_by_direct_absorption_percent": 18.2}, "structure": {"cell": {"a": 7.487, "b": 12.547, "c": 5.563, "beta": 111.36}, "sites": [["Fr", "4e", 0, 0.1522, 0.25], ["V", "4e", 0, 0.5015, 0.25], ["S", "8f", 0.1797, 0.4026, 0.0914]], "relaxed_in": "r²SCAN+rVV10", "starting_structure": "a guess, made by putting other elements into another crystal's structure, with its cell estimated from like compounds, by learned potentials and a fit to DFT's volumes"}, "ground_state": {"method": "r²SCAN+rVV10", "program": "dft", "energy_above_hull_meV_per_atom": 61, "magnetic_order": "none"}, "notes_on_the_results": {"notes": ["Every transition is moved up by 1.21 eV, which makes the least direct gap 1.76 eV, as in HSE06. The band gap in HSE06 is 1.60 eV, and without phonons nothing is absorbed between the two.", "The transition across r²SCAN+rVV10's least direct gap, at Γ, is forbidden or nearly so: its Kane energy 2|p|²/m is under 0.01 eV. The first transition at that point whose mean Kane energy is 1 eV or more lies 1.74 eV higher.", "Some polarisation reaches 1 per μm at 1.76 eV, and at 2.24 eV all of them do, a spread of 0.48 eV. The first polarisation lies at 5° from c and the last at 40° from a, 76° apart. In between, the strongest absorption falls back to 0.54 per μm, at 2.03 eV.", "Up to 9 eV, the mean ε₂, smoothed by 0.1 eV, has 5 peaks, of which the lowest in energy and the most prominent are 0.32 at 1.9 eV, 12 at 3.7 eV, 5.8 at 5.5 eV and 6.1 at 7.0 eV.", "Light of 589 nm lies above the direct gap, so the index there is the real part of a complex one, which we haven't tested and which can change fast with the wavelength. The mean index rises by 0.1200 from 656 to 486 nm, for an Abbe number of 11.9, which doesn't count, since the crystal absorbs at or near those wavelengths.", "Sunlight (AM1.5G) offers 25.4 mA/cm² above the band gap of 1.60 eV, of which a film 500 nm thick on a mirror, with no reflection at its front, absorbs 15.3 by direct transitions. With only the radiative loss of a perfect absorber with that gap, a film's efficiency would be 18.2%. That is as uncertain as the absorption near the edge.", "The shift exceeds the gap that it corrects, so the strength of the absorption near the edge is uncertain.", "The remaining notes are on the crystal's structure and ground state.", "In r²SCAN+rVV10, a gap as narrow as this crystal's is often half the real one, or less."]}, "run_times": {"this_property": ["HSE06 single point with band energies (8 atoms, 75 k-points, bands at 7 k-points): 30 s on 16 vCPUs (Intel Xeon).", "r²SCAN+rVV10 single point with independent-particle optics, 2 runs (8 atoms, 150 k-points): 47 s (1 k-point for the optics, 24 empty bands) and 16 min (53 empty bands, k·p interpolation between the k-points) on 4 vCPUs (Intel Xeon).", "Together these used 75 vCPU-minutes."]}}